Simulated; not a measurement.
{"formula": "CrAl", "space_group": "P4/nmm", "property": "orbital make-up of the electronic states", "method": {"name": "r²SCAN, with Löwdin's projections of the states", "program": "our DFT code", "known_error": "In our tests on 61 crystals, our DFT code and VASP agreed within 0.05 eV on a centre and 1 point on a share nine times in ten, but another choice of orbitals often changes a share by 10 to 60% of itself, and typically moves a centre by 0.1 eV, or by 0.3 for an early metal's d and 0.7 for a metal's p."}, "notes": ["Our DFT code projects the states on free atoms' orbitals, made orthogonal by Löwdin's method, and our own script averages over energy, so counts and shares are approximate.", "A shell's centre is the mean energy of the middle 80% of its filled states, over all its element's atoms, and its marks are the means around their 10% and 90% points. Its count includes its share of the bonds, so a formally empty shell has one too.", "Energies are from the Fermi level, and states are counted down to −17 eV. A shell may have gaps between its marks, so its centre is a mean and needn't be a level. Weight in a distant band can pull a mark far out, and the centre too.", "Densities of states are of both spins, and are converged to about 5%, except beside narrow peaks and in dips. Those at the Fermi level are averaged over about 0.1 eV, so beside a steep edge they take in its tail.", "The rest of the states lies in shells that aren't named, such as most elements' outer s, or in no orbital, as between the atoms. Most metals' empty p shells aren't projected on, so their neighbours' counts and shares take in part of that weight.", "The remaining notes are on the crystal's structure and ground state.", "r²SCAN puts the magnetic metals Cr, Fe and Co too low in energy beside many of their compounds, so one that has been made can seem unstable, most of all where that element is among its competing phases.", "r²SCAN can give a metal moments that are too large, or that the real one lacks, and can choose the wrong order."], "structure": {"origin_choice": 2, "cell": {"a": 3.034, "c": 5.914}, "sites": [["Cr", "2c", 0.25, 0.25, 0.1121], ["Al", "2c", 0.25, 0.25, 0.6392]], "relaxed_in": "r²SCAN", "starting_structure": "a calculated one from the Alexandria database"}, "values": {"filled_shells": {"Cr 3d": {"electrons_per_atom": 5.2, "centre_eV": -2.29, "lower_mark_eV": -4.2, "upper_mark_eV": -0.9}, "Al 3p": {"electrons_per_atom": 2.2, "centre_eV": -4.03, "lower_mark_eV": -8.1, "upper_mark_eV": -1.1}}, "states_at_the_fermi_level_per_eV_per_atom": 0.36, "mean_states_per_eV_per_atom_in_ranges_from_the_fermi_level": {"−1.5 to 0 eV": 0.54, "−0.3 to 0 eV": 0.4, "0 to 0.3 eV": 0.35, "0 to 1.5 eV": 0.68}, "shares_at_the_fermi_level_percent": {"Cr 3d": 73, "Al 3p": 15, "the rest": 12}, "states_at_the_fermi_level_per_eV_per_atom_of_its_element": {"Cr 3d": 0.54, "Al 3p": 0.11}}, "ground_state": {"method": "r²SCAN", "program": "our DFT code", "energy_above_hull_meV_per_atom": 138, "magnetic_order": "antiferromagnetic"}, "notes_on_the_results": {"notes": ["Within 1.5 eV of the Fermi level the density of states, per eV and atom and averaged over about 0.1 eV, is highest (1.15) at the lower end of that range. Within 1.5 eV of the Fermi level it is lowest (0.31) at +0.35 eV.", "The remaining notes are on the crystal's structure and ground state.", "The crystal lies 138 meV per atom above another structure of this formula, one built by analogy with a form of MnAl, in space group Pm-3m."]}, "run_times": {"this_property": ["Our DFT code, r²SCAN single point with density of states (4 atoms, 864 k-points, 5,324-point k-mesh for the density of states, spin-polarised): 69 s on 4 vCPUs (AMD EPYC)."]}}